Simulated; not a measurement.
{"formula": "C11H9N3O2S", "space_group": "P2_1", "property": "band gap under pressure", "method": {"name": "r²SCAN+rVV10, from cells of slightly less and more volume with the shape and atoms relaxed, at 0 K", "program": "dft", "known_error": "In our tests of r²SCAN on nine mostly stiff crystals without moments, the gap's dE/d ln V was on average 1.0 eV from the measured one and its dE/dP 7 meV per GPa, though a soft crystal's error per GPa can be many times that."}, "notes": ["Its molecules, chains or layers are only weakly bound to one another, so the modulus, and any slope per GPa, is rough."], "caution": "The crystal's structure or ground state is in some doubt; see the notes after the results.", "structure": {"cell": {"a": 5.911, "b": 5.554, "c": 16.856, "beta": 92.42}, "sites": [["C", "2a", 0.0208, 0, 0.2025], ["C", "2a", 0.0945, 0.832, 0.1447], ["C", "2a", 0.1404, 0.4842, 0.0549], ["C", "2a", 0.2134, 1.0103, 0.4315], ["C", "2a", 0.2671, 0.8532, 0.3709], ["C", "2a", 0.2947, 0.8385, 0.1054], ["C", "2a", 0.3202, 0.6399, 0.0541], ["C", "2a", 0.3598, 0.2018, 0.4467], ["C", "2a", 0.4042, 0.5773, 0.6603], ["C", "2a", 0.4526, 0.7369, 0.5985], ["C", "2a", 0.4548, 0.8789, 0.3249], ["H", "2a", 0.0652, 0.9813, 0.4657], ["H", "2a", 0.1288, 0.1559, 0.2152], ["H", "2a", 0.1146, 0.3191, 0.0219], ["H", "2a", 0.1171, 0.7647, 0.6925], ["H", "2a", 0.327, 0.3262, 0.4945], ["H", "2a", 0.342, 0.8892, 0.5873], ["H", "2a", 0.419, 0.98, 0.1151], ["H", "2a", 0.4662, 0.6115, 0.0186], ["H", "2a", 0.4884, 0.7519, 0.2784], ["O", "2a", 0.0503, 0.1277, 0.6053], ["O", "2a", 0.1615, 0.5105, 0.3008], ["N", "2a", 0.1168, 0.6511, 0.3541], ["N", "2a", 0.1629, 0.461, 0.7607], ["N", "2a", 0.2192, 0.6202, 0.705], ["S", "2a", 0.0614, 0.0783, 0.8819]], "relaxed_in": "r²SCAN+rVV10", "starting_structure": "a measured one from the Crystallography Open Database"}, "values": {"gap_slope_with_pressure_meV_per_GPa": -93.6, "gap_slope_with_log_volume_eV": 1.09, "least_direct_gap_slope_with_log_volume_eV": 1.14, "hydrostatic_bulk_modulus_GPa": 11.6}, "ground_state": {"method": "r²SCAN+rVV10", "program": "dft", "energy_above_hull_meV_per_atom": 389, "band_gap_eV": 1.0, "magnetic_order": "none"}, "notes_on_the_results": {"notes": ["With 2% less and more volume (steps of 0.02 in ln V), and the shape and atoms relaxed, the pressure changes by +0.25 and −0.21 GPa, which is a bulk modulus of 11.6 GPa. Each 1% of volume changes a by 0.22%, b by 0.17% and c by 0.59%, and the angles too.", "The r²SCAN+rVV10 gap changes by −22 meV when squeezed and by +21 meV when stretched, so dE/d ln V is 1.09 eV and dE/dP is −93.6 meV per GPa.", "The least direct gap changes by −24 meV when squeezed and by +22 meV when stretched, so its dE/d ln V is 1.14 eV and its dE/dP is −97.9 meV per GPa.", "The remaining notes are on the crystal's structure and ground state.", "In our tests on crystals of molecules, so narrow a gap in r²SCAN+rVV10 was typically 25 to 40% narrower than HSE06's, which may itself be too narrow."]}, "run_times": {"this_property": ["r²SCAN+rVV10 relaxation in a fixed cell, 7 runs (52 atoms, 80 k-points): from 27 s (4 steps) to 2.2 min (10 steps) on 16 vCPUs, summing to 7.6 min.", "r²SCAN+rVV10 single point with band energies, 3 runs (52 atoms, 18 k-points): from 8 s (bands at 26 k-points) to 11 s (bands at 40 k-points) on 16 vCPUs (AMD EPYC), summing to 29 s.", "Together these used 2.2 vCPU-hours."]}}